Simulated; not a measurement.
{"formula": "Sc2Ni15Ir2", "space_group": "R-3m", "property": "electric field gradients and quadrupole couplings", "method": {"name": "r²SCAN", "program": "our DFT code", "known_error": "These runs use our DFT code's usual PAW data, as the ground state did."}, "notes": ["The gradients are for atoms at rest. Vzz is the tensor's principal value of largest size. A coupling is the size of eQVzz/h, for the isotope's tabulated quadrupole moment Q (Stone, IAEA, INDC(NDS)-0833, 2021). A site's number counts its element's sites in the structure's order.", "Spin–orbit coupling is left out, which can move the gradients at and beside Ir. In our tests it moved some heavy elements' by next to nothing, and Bi's in Bi₂Se₃ by over half.", "The gradients are those of the magnetic state, whose order, uneven filling of the orbitals or slight distortion can give a site a gradient or an asymmetry that the structure's symmetry forbids. Where it makes a site's atoms differ, the largest is given. An NQR line leaves out the hyperfine field of that order, which would split it.", "The remaining notes are on the crystal's structure and ground state.", "r²SCAN can give a metal moments that are too large, or that the real one lacks, and can choose the wrong order."], "caution": "Some of these results are doubtful; see the notes after them.", "structure": {"cell": {"a": 8.181, "c": 11.995}, "sites": [["Sc", "6c", 0, 0, 0.3409], ["Ni", "9d", 0.5, 0, 0.5], ["Ni", "18f", 0.3024, 0, 0], ["Ni", "18h", 0.1635, 0.8365, 0.4884], ["Ir", "6c", 0, 0, 0.1046]], "relaxed_in": "r²SCAN", "starting_structure": "a calculated one from the Alexandria database"}, "values": {"sites": {"Sc": {"Vzz_1e21_V_per_m2": -0.03}, "Ni1": {"Vzz_1e21_V_per_m2": -0.85, "asymmetry": 0.02, "isotope": "61Ni", "quadrupole_coupling_size_MHz": 3.35, "highest_NQR_line_MHz": 1.67}, "Ni2": {"Vzz_1e21_V_per_m2": -1.27, "asymmetry": 0.71, "isotope": "61Ni", "quadrupole_coupling_size_MHz": 4.99, "highest_NQR_line_MHz": 2.69}, "Ni3": {"Vzz_1e21_V_per_m2": 0.96, "asymmetry": 0.88, "isotope": "61Ni", "quadrupole_coupling_size_MHz": 3.76, "highest_NQR_line_MHz": 2.11}, "Ir": {"Vzz_1e21_V_per_m2": 5.13, "asymmetry": 0.0, "Vzz_axis": "along c (towards a neighbouring Ir)", "isotope": "191Ir", "quadrupole_coupling_size_MHz": 101, "highest_NQR_line_MHz": 50.6}}}, "ground_state": {"method": "r²SCAN", "program": "our DFT code", "energy_above_hull_meV_per_atom": 80, "magnetic_order": "ferromagnetic"}, "notes_on_the_results": {"notes": ["By Löwdin's projections in our DFT code, Ir's d orbitals hold 8.10 electrons, and dxy + dx²−y² − (dxz + dyz)/2 − dz² is +0.01, with z along the axis of Vzz. These counts move charge from anions to cations, so they compare only between sites with like neighbours, and to about 0.03 electron. A positive imbalance makes Vzz more positive, but uneven p orbitals, which aren't counted, often outweigh it.", "The gradient at Ir is less sure than the known error says.", "The gradient at Ni1, Ni2 and Ni3 is less sure than the known error says. In our repeats of gradients over 0.3 × 10²¹ V/m² that passed our other checks, our DFT code's and VASP's sizes differed by over a quarter at 17 of 48 sites of Ni, against 4% of the sites of most other elements.", "At Sc, Ni1, Ni2 and Ni3, a coarser mesh of k-points may change the gradient by up to a quarter, or by 0.04 × 10²¹ V/m² where it is small.", "At Sc the asymmetry comes out as 0.00, and 45Sc's coupling and highest NQR line as 0.168 and 0.036 MHz. Only Vzz is given as a value, and it shows only that the gradient is near zero, since in a metal so small a one may be mostly the k-mesh's noise.", "Where the asymmetry is near 1, Vzz's sign and axis say little."]}, "run_times": {"this_property": ["Our DFT code, r²SCAN single point with electric field gradients (19 atoms, 832 k-points, spin-polarised): 4.0 min on 16 vCPUs (Intel Xeon).", "Our DFT code, r²SCAN single point with electric field gradients on a coarser k-mesh as a check (19 atoms, 500 k-points, spin-polarised): 2.4 min on 16 vCPUs (Intel Xeon).", "Our DFT code, r²SCAN single point (19 atoms, 500 k-points, spin-polarised): 2.5 min on 16 vCPUs (Intel Xeon).", "Together these used 2.4 vCPU-hours."]}}